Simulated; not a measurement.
{"guest": "Rh", "face": "γ-TiAl(110)", "about": "Rh in place of Al, from the face inwards. That bears on whether it gathers at the face of a growing film of TiAl, or is buried in it. The face was cut from the crystal with a = 2.81, c = 4.06 Å, with Al outermost. Its indices are those of the usual four-atom cell, whose a is √2 times that one. In r²SCAN+rVV10 a thinner clean slab has a lower magnetic state, which isn't used.", "method": "Plane-wave PAW DFT in VASP 6.6.1, with its usual datasets at 450 eV. rev-vdW-DF2 made the structures, from the proposals of the learned potential PET-MAD. RPBE, BEEF-vdW and r²SCAN+rVV10 are single points on those, with all lengths scaled to each one's own lattice. The face is an ideal one, in a small cell with no other defect, and energies are electronic unless they say otherwise. The slab is Al30Ti24, 11.2 Å thick with its lowest 18 atoms held, in a cell of 0.68 nm² by 24.7 Å. Its k-mesh is 3×3 for structures and 4×4 shifted for energies, which are extrapolated from a Gaussian smearing of 0.2 eV, and have a dipole correction. The slab's runs have no spin, and each state was tested for a magnet from one start in rev-vdW-DF2. Against rev-vdW-DF2's, lengths are +1.2% in RPBE, +0.4% in BEEF-vdW, +0.0% in r²SCAN+rVV10. The guest is counted from solid Rh, and the atom that it replaces from solid Al, which needn't be in equilibrium with this compound.", "search": "One Al atom was replaced in each of 3 of its planes. At each site, PET-MAD relaxed 32 starts up to 1.5 Å off the site, and DFT the lowest one or two that stayed within 2.4 Å of it and left the other atoms on theirs. Any structure in which whole planes of the film had slid was set aside, even if lower, since these values are for the unfaulted film. The guest may be lower between the atoms, on top of the face, or where a neighbour has filled the site, none of which is sought here, and nor is any barrier.", "known_errors": ["Our check against measurements, mostly quoted ones, had only lone atoms in pure metals, with no halogen and only two on a lattice site. It added the interstitials' zero-point energies. For the deepest H's energy against the enthalpy of solution in the bulk, in 14 cases (H), rev-vdW-DF2 was off by a mean 0.11 eV (24% of their mean size), and by 21% in the changes between them, which met our mark. The first figure is 42% in RPBE, 52% in BEEF-vdW and 23% in r²SCAN+rVV10. For the face's state against the deepest, beside the enthalpy of segregation, in 15 cases (C, S, Si and H), rev-vdW-DF2 was off by a mean 0.29 eV (23% of their mean size), and by 56% in the changes between them, which missed our mark. The first figure is 25% in RPBE, 25% in BEEF-vdW and 30% in r²SCAN+rVV10. Those on a lattice site were off by 0.70 eV (50%) and 0.75 eV (79%), against measurements that we had marked beforehand as weak.", "In random samples, the differences between a case's states and tops moved by a mean 0.01 eV (1% of their mean size) and at most 0.10 eV, in 174 cases, with two more k-points each way in rev-vdW-DF2. Lone atoms' formation energies then moved by a mean 0.01 eV (1% of their mean size) and at most 0.14 eV, in 171 cases. The Bader charges' grid wasn't tested.", "Our DFT code, a second code with its own datasets, differed on the energies between states and tops by a mean 0.02 eV (1% of their mean size) and at most 0.14 eV, in 122 cases, and in r²SCAN+rVV10 by a mean 0.02 eV (1% of their mean size) and at most 0.15 eV, in 122 cases. It didn't repeat the formation energies.", "On lattice sites, a larger slab moved those differences in rev-vdW-DF2 by a mean 0.11 eV (13% of their mean size) and at most 0.53 eV, in 18 cases, and the formation energies by a mean 0.09 eV (5% of their mean size) and at most 0.59 eV, in 20 cases.", "Between the atoms, a larger slab moved those differences in rev-vdW-DF2 by a mean 0.08 eV (4% of their mean size) and at most 0.37 eV, in 9 cases, and the formation energies by a mean 0.05 eV (4% of their mean size) and at most 0.20 eV, in 9 cases.", "With three times the starts, on the same potential, 1 of 119 states and 1 of 15 tops were new or over 0.05 eV lower."], "sites": [{"site_under_the_outermost_atoms_Å": 0.0, "the_guest_lies": "in the site", "formation_energy_eV": {"rev-vdW-DF2": -0.45, "RPBE": -0.61, "BEEF-vdW": -0.6, "r²SCAN+rVV10": -0.42, "range": "0.19 eV, 37% of their mean size", "signs": "agree"}, "energy_over_that_at_5.5_Å_eV": {"rev-vdW-DF2": 0.14, "RPBE": -0.02, "BEEF-vdW": -0.05, "r²SCAN+rVV10": 0.08, "range": "0.19 eV, of values near zero", "signs": "differ"}, "in_rev-vdW-DF2": {"move_off_the_site_Å": 0.26, "height_over_the_clean_face's_outermost_atoms_Å": -0.26, "nearest_neighbours_Å": {"Al": [2.49, 2.74, 2.74], "Ti": [2.65, 2.65, 2.66, 2.66]}, "bader_charge_e": -1.73, "largest_move_of_a_film_atom_Å": 0.09, "it_and_its_neighbours_Å": "Rh 0.00 0.00 -0.26; Al 0.00 0.00 -2.75; Ti -2.36 0.64 -1.30; Ti 2.36 -0.64 -1.30; Ti 1.47 1.97 -1.30; Ti -1.47 -1.97 -1.30; Al -0.89 2.57 0.01; Al 0.89 -2.57 0.00"}}, {"site_under_the_outermost_atoms_Å": 2.7, "the_guest_lies": "in the site", "formation_energy_eV": {"rev-vdW-DF2": -0.65, "RPBE": -0.67, "BEEF-vdW": -0.62, "r²SCAN+rVV10": -0.6, "range": "0.07 eV, 11% of their mean size", "signs": "agree"}, "energy_over_that_at_5.5_Å_eV": {"rev-vdW-DF2": -0.06, "RPBE": -0.07, "BEEF-vdW": -0.07, "r²SCAN+rVV10": -0.09, "range": "0.03 eV, of values near zero", "signs": "agree"}, "in_rev-vdW-DF2": {"move_off_the_site_Å": 0.06, "height_over_the_clean_face's_outermost_atoms_Å": -2.8, "nearest_neighbours_Å": {"Al": [2.7, 2.73, 2.73, 2.73], "Ti": [2.8, 2.8, 2.82, 2.82, 2.86, 2.87, 2.87, 2.87]}, "bader_charge_e": -2.21, "largest_move_of_a_film_atom_Å": 0.08, "it_and_its_neighbours_Å": "Rh 0.00 0.00 -2.80; Al 0.00 0.00 -5.50; Al 0.00 0.00 -0.07; Al -0.89 2.58 -2.75; Al 0.89 -2.58 -2.75; Ti -1.46 -1.98 -4.15; Ti 1.46 1.98 -4.15; Ti -2.38 0.66 -4.16; Ti 2.38 -0.66 -4.16; Ti -2.37 0.65 -1.34; Ti 2.38 -0.65 -1.34; Ti -1.47 -1.98 -1.33; Ti 1.47 1.98 -1.33"}}, {"site_under_the_outermost_atoms_Å": 5.5, "the_guest_lies": "in the site", "formation_energy_eV": {"rev-vdW-DF2": -0.59, "RPBE": -0.6, "BEEF-vdW": -0.55, "r²SCAN+rVV10": -0.51, "range": "0.09 eV, 16% of their mean size", "signs": "agree"}, "in_rev-vdW-DF2": {"move_off_the_site_Å": 0.02, "height_over_the_clean_face's_outermost_atoms_Å": -5.57, "nearest_neighbours_Å": {"Al": [2.73, 2.74, 2.74, 2.79], "Ti": [2.81, 2.81, 2.81, 2.82, 2.82, 2.82, 2.83, 2.83]}, "bader_charge_e": -2.2, "largest_move_of_a_film_atom_Å": 0.1, "it_and_its_neighbours_Å": "Rh 0.00 0.00 -5.57; Al 0.00 0.00 -2.83; Al 0.89 -2.59 -5.55; Al -0.90 2.59 -5.55; Al 0.00 0.00 -8.35; Ti 1.46 1.97 -6.93; Ti -1.46 -1.98 -6.93; Ti -2.37 0.65 -6.93; Ti 2.37 -0.66 -6.94; Ti -1.46 -1.98 -4.19; Ti 1.46 1.99 -4.19; Ti 2.38 -0.66 -4.19; Ti -2.38 0.66 -4.18"}}], "run_times": ["rev-vdW-DF2 single points on a crystal at several volumes in VASP, 3 runs (1 to 2 atoms): 267 to 364 s each on 16 vCPUs (AMD EPYC, Intel Xeon).", "RPBE single points on a crystal at several volumes in VASP, 3 runs (1 to 2 atoms): 19 to 44 s each on 16 vCPUs (AMD EPYC, Intel Xeon).", "BEEF-vdW single points on a crystal at several volumes in VASP, 3 runs (1 to 2 atoms): 242 to 347 s each on 16 vCPUs (AMD EPYC, Intel Xeon).", "r²SCAN+rVV10 single points on a crystal at several volumes in VASP, 3 runs (1 to 2 atoms): 82 to 143 s each on 16 vCPUs (AMD EPYC).", "a search with the learned potential PET-MAD, 4 runs (54 atoms): 42 to 65 s each on 16 vCPUs (AMD EPYC).", "rev-vdW-DF2 relaxation of a slab in VASP, with the learned potential PET-MAD choosing the steps, 5 runs (54 atoms): 562 to 936 s each on 16 vCPUs (AMD EPYC, Intel Xeon).", "rev-vdW-DF2 single point on a slab in VASP, with Bader's charges by critic2, 8 runs (54 atoms): 434 to 1,873 s each on 16 vCPUs (AMD EPYC, Intel Xeon).", "RPBE, BEEF-vdW and r²SCAN+rVV10 single points on a slab in VASP, 4 runs (54 atoms): 2,292 to 4,315 s each on 16 vCPUs (AMD EPYC, Intel Xeon).", "rev-vdW-DF2 test for spin in VASP, 4 runs (54 atoms): 1,434 to 2,214 s each on 16 vCPUs (AMD EPYC, Intel Xeon)."]}